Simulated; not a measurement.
{"property": "capture of carriers at a defect's level", "host": "wurtzite AlN", "formula": "AlN", "space_group": "P6_3mc", "defect": "Ca on a site of Al next to an interstitial H", "symbol": "Ca_Al–H_i", "level": "(0/-1)", "series": ["Capture at the levels of Ca_Al–H_i in wurtzite AlN", "Capture at the (0/-1) level of Ca_Al in wurtzite AlN, alone and with a neighbouring defect", "Capture at the (0/-1) level of H_i in wurtzite AlN, alone and with a neighbouring defect"], "method": "Every value is calculated by DFT, and not measured, in our plane-wave PAW DFT code. Each is under its method's name: the screened hybrid HSE06; DD-r²SCAN, which is r²SCAN with a share of 1/ε∞ = 0.236 of unscreened exact exchange; the middle-range hybrid HISS; or plain r²SCAN, whose gap is too narrow. The cell has 160 sites, on r²SCAN's lattice, with one mean-value k-point and smooth cutoffs centred on 480 eV (HSE06 and HISS) and 510 eV (DD-r²SCAN and r²SCAN). Each charge's start came from a search of many sites, shapes and spins in r²SCAN and HSE06, on an earlier build. HSE06 relaxed those starts. To find two states that a downhill path joins, one charge's structure is then given the other charge and relaxed. Each method relaxed both states at those spins, and followed each along the line through the minima, with closed shells kept unpolarised. Lower electronic states were searched for at both minima's structures, and not at the other points. The points take a looser SCF tolerance than the default, which moved a test's energy by under 0.2 meV. Where the carrier leaves its orbital on the defect, the difference of the two curves is extended as a straight line. Levels have Kumagai and Oba's correction (Phys. Rev. B 89, 195205), and count from that method's own band edges. The ions beyond the cell are added, as a second vibration that a point charge displaces, to the relaxation energies, Huang–Rhys factors, light, barriers and cross-sections. Cross-sections follow Alkauskas, Yan and Van de Walle (Phys. Rev. B 90, 075202), on each method's anharmonic curves. All take HSE06's electron–phonon coupling with the bands within 26 meV of the edge, uncorrected for the cell's charge, and a point charge's Sommerfeld factor at HSE06's harmonic mean mass. That analysis is by our own code. There is no spin–orbit coupling, dispersion term, vibrational entropy or narrowing of the gap by vibrations.", "lab_check": {"result": "This kind missed most of the marks that were set before it was compared with measurements. Only its levels passed. The figures are HSE06's, mostly for Si, Ge and GaN, and no gate oxide or silicon nitride was checked.", "levels": "Passed in HSE06 and DD-r²SCAN, and missed in the other two. 55 of 57 were found, and missed by 0.13 eV on average (10% of the gap), and by up to 0.67. DD-r²SCAN's missed by 0.13, HISS's by 0.18 and r²SCAN's by 0.28. Differences within a host missed by 0.14 eV, which is 90% of their mean size, though those over 0.2 eV had the right sign in 93% of pairs. The only three in oxides (Ga₂O₃ and ZnO) were all about 0.4 eV too shallow (34 to 71% of their depth). HSE06's gaps of GaN and AlN are 8% too narrow, and the other hybrids' 5 to 16% too wide. Oxides' gaps may be further off.", "relaxation_energies": "Missed. 20 were too large by 0.17 eV on average (53% of the measured mean), as an offset and not a factor, and the other hybrids' were larger still. In GaN about 0.07 eV of that comes from how the measured ones are defined. Changes within a host were good to 28%, and those over 0.1 eV had the right sign in 96% of pairs. Ten phonon energies were 37% too low, largely as they leave out the ions beyond the cell.", "light": "Missed. All 16 energies were too low, by 0.45 eV on average (17%; DD-r²SCAN's missed by 12% and HISS's by 11%) and by up to 1.3 in ZnO, though changes over 0.2 eV within a host all had the right sign. Ten widths in GaN were within 11% on average, but their order was unreliable.", "cross_sections": "Missed badly. 30 of 44 got a value. The 16 that release under three times their relaxation energy were off by a median factor of 10, and by up to 10⁵. The other 14 were off by a median factor of about 6,000, and by up to 10¹⁰ or more, nearly all too low, as were all 7 at attractive centres.", "barriers": "Missed. The cross-sections' own had a value for only 11, which missed by 0.02 eV on average, or as much as their size. Of the 16 classical barriers on the curves, 8 were under 0.1 eV, and the rest were 0.12 to 2.3 eV. So a high barrier or a small cross-section here doesn't show that the real capture is slow."}, "known_error": "A random sample, of 69 levels of 25 defects, was repeated in HSE06 in a cell about twice as large, at one k-point. In gaps over 2 eV the levels moved by 0.3% of the gap on average, the relaxation energies by 1.5% of their mean and the barriers by 5% of theirs. In narrower gaps those were 1.3%, 7% and 27%, the last mostly in a few cases. Cross-sections typically moved under twofold, but at worst by over 10⁵ (in Ge). By the later, fuller set of those repeats, about one in nine distances between the minima, and one in seven Huang–Rhys factors, moved by 10% or more. Searching 26 crossings in all coordinates changed their barriers by about 20% of their mean, and lowered 5 by over 0.1 eV. In a small cell, VASP's HSE06 repeated 172 sums of the two relaxation energies to 0.3% of their mean in the wider gaps, and to 0.5% in the narrower. In one more it ended in another electronic state, and was 55% higher. A barrier that rests on an extended curve is rough. Searching 61 defects again, with three times the random moves, found a lower state at 7 of their 183 stable charges (4%).", "definitions": "Q is the mass-weighted distance along the straight line from the higher charge's minimum (x = 0) to the lower's (x = 1). A charge's relaxation energy is its energy at the other's structure above its own minimum. Its phonon energy is from the cell's curvature along Q about that minimum, and its Huang–Rhys factor counts the phonons in its relaxation. A barrier on the curves is the least classical energy at which the two states meet, with the carrier at its band's edge. Tunnelling or a crossing off the line can make a real activation energy far lower, and a repulsive centre's field adds to it. Marcus's is (released − λ)²/4λ, for the mean relaxation energy λ, where the two are within twofold. A capture is inverted if it releases more than the final charge's relaxation energy. Light's energies are vertical ones, between the level and that band's edge. They're given where they lie in the gap and both charges keep the carrier on the defect, and don't show that it glows. A width is at half height, for a Gaussian. It takes one vibration along the line for all those in the cell, and so is narrower than they would give wherever soft and stiff ones both take part. A cross-section is for direct capture by many phonons alone, into one final structure, and is the coefficient over √(3kT/m), with the density-of-states mass. It leaves out capture through excited or hydrogen-like states, other vibrations, Auger capture and light, so a real one can be far larger. The carrier is taken to be in its band, though many oxides trap holes by themselves. A host's atom between the sites, with an empty site beside it, has sometimes just swung aside by about 1 Å, with its bonds whole. A small v is a vacancy.", "notes_with_values_in_HSE06_unless_they_name_another_method": ["Some of these results are doubtful; see the notes after them."], "band_gap_eV": {"HSE06": 5.59, "DD-r²SCAN": 6.65, "HISS": 6.62, "r²SCAN": 4.91}, "level_above_valence_band_eV": {"HSE06": 5.54, "DD-r²SCAN": 6.04, "HISS": 6.18, "r²SCAN": 4.83}, "distance_between_the_minima_u½Å": {"HSE06": 1.63, "DD-r²SCAN": 1.61, "HISS": 1.59, "r²SCAN": 1.67}, "longest_move_of_an_atom_Å": {"HSE06": 0.61, "DD-r²SCAN": 0.63, "HISS": 0.61, "r²SCAN": 0.65}, "part_of_each_relaxation_energy_from_ions_beyond_the_cell_eV": 0.2, "states": [{"charge": 0, "net_spin_μB": 0, "structure_in_HSE06": "One Ca lies on a 4-fold site of Al, with 5 N at 2.18 to 2.93 Å. One H lies between the sites, with 1 N at 1.02 Å. Those two atoms are 3.25 Å apart.", "relaxation_energy_eV": {"HSE06": 3.55, "DD-r²SCAN": 3.73, "HISS": 3.87, "r²SCAN": 3.45}, "phonon_energy_meV": {"HSE06": 154, "DD-r²SCAN": 161, "HISS": 163, "r²SCAN": 157}, "Huang_Rhys_factor": {"HSE06": 23.0, "DD-r²SCAN": 24.0, "HISS": 24.0, "r²SCAN": 23.0}}, {"charge": -1, "net_spin_μB": 1, "structure_in_HSE06": "One Ca lies on a 4-fold site of Al, with 5 N at 2.18 to 2.95 Å. One H lies between the sites, with 1 N at 1.65 Å and 2 Al at 1.86 to 1.99 Å. Those two atoms are 3.80 Å apart.", "relaxation_is_a_rough_one_from_an_extended_curve_in": "HSE06, DD-r²SCAN, HISS and r²SCAN", "relaxation_energy_eV": {"HSE06": 1.76, "DD-r²SCAN": 1.62, "HISS": 1.98, "r²SCAN": 1.82}, "phonon_energy_meV": {"HSE06": 72, "DD-r²SCAN": 76, "HISS": 77, "r²SCAN": 70}, "Huang_Rhys_factor": {"HSE06": 23.0, "DD-r²SCAN": 20.0, "HISS": 25.0, "r²SCAN": 25.0}}], "electron_capture": {"reaction": "Ca_Al–H_i(0) + e⁻ → Ca_Al–H_i(-1)", "centre": "neutral", "energy_released_eV": {"HSE06": 0.05, "DD-r²SCAN": 0.61, "HISS": 0.44, "r²SCAN": 0.07}, "barrier_rests_on_an_extended_curve_in": "HSE06, HISS and r²SCAN", "Marcus's_barrier_eV": {"HISS": 0.53, "r²SCAN": 0.62}, "absorbed_light_that_frees_the_carrier_eV": {"HSE06": 3.6, "DD-r²SCAN": 4.34, "HISS": 4.3, "r²SCAN": 3.52}, "direct_multiphonon_cross_section_at_300_K_cm²": {"HSE06": 4.6e-23, "DD-r²SCAN": 3.4e-18, "HISS": 8.7e-20, "r²SCAN": 3.2e-23}, "its_range_among_the_hybrids_in_decades": 4.9, "in_HSE06": {"coupling_eV_per_u½Å": 0.14, "coupling_taken_at": "Ca_Al–H_i(-1)", "Sommerfeld_factor_at_300_K": 1.0, "coefficient_at_300_K_cm³_per_s": 9.8e-16, "cross_section_cm²": {"150 K": "under 1e-24", "450 K": 5.3e-21}, "its_activation_energy_near_300_K_eV": 0.29}}, "hole_capture": {"reaction": "Ca_Al–H_i(-1) + h⁺ → Ca_Al–H_i(0)", "centre": "attractive", "energy_released_eV": {"HSE06": 5.54, "DD-r²SCAN": 6.04, "HISS": 6.18, "r²SCAN": 4.83}, "barrier_on_the_curves_eV": {"DD-r²SCAN": "not found, as the level stops moving"}, "Marcus's_barrier_eV": {"HISS": 0.91, "r²SCAN": 0.46}, "emitted_light_eV": {"HSE06": 2.0, "DD-r²SCAN": 2.31, "HISS": 2.32, "r²SCAN": 1.38}, "its_width_at_0_K_eV": {"HSE06": 1.06, "DD-r²SCAN": 1.08, "HISS": 1.18, "r²SCAN": 0.92}, "doubts_on_the_cross_section": "An attractive centre often captures much faster through its hydrogen-like states.", "direct_multiphonon_cross_section_at_300_K_cm²": {"HSE06": 6.8e-20, "HISS": 1.8e-20, "r²SCAN": 2.9e-18}, "its_range_among_the_hybrids_in_decades": 0.6, "in_HSE06": {"coupling_eV_per_u½Å": 0.021, "coupling_taken_at": "Ca_Al–H_i(-1)", "Sommerfeld_factor_at_300_K": 16.0, "coefficient_at_300_K_cm³_per_s": 6.3e-13, "cross_section_cm²": {"150 K": 7.3e-20, "450 K": 1.3e-19}, "its_activation_energy_near_300_K_eV": 0.02}}, "agreement_between_methods": {"the_level_lies": {"in the gap's upper half": "HSE06, DD-r²SCAN, HISS and r²SCAN"}, "the_lower_barrier_on_the_curves_is": {"the electron's": "HSE06 and HISS", "the hole's": "r²SCAN"}, "the_electron's_capture_is": {"not inverted": "HSE06, DD-r²SCAN, HISS and r²SCAN"}, "the_hole's_capture_is": {"inverted": "HSE06, DD-r²SCAN, HISS and r²SCAN"}, "range_of_λ_among_the_hybrids_as_percent_of_its_mean": 10}, "atoms_in_HSE06": {"orbital_that_takes_the_carrier": "By Löwdin's projections at x = 0.5 and one k-point, which can make like atoms differ, it has 27% on H1 (mostly s), 22% on N1 (mostly p), 6% on Al5 (mostly p) and 6% on Al4 (mostly p), and 3% on the half of the atoms that is furthest from the defect.", "bonds_and_near_distances_that_change_most_Å_from_0_to_-1": ["N1–H1 1.020 → 1.653", "Al3–H1 2.107 → 1.865", "Al1–N1 1.929 → 1.852", "N1–Al2 1.929 → 1.853", "N1–Al3 1.946 → 1.888", "N7–Al3 1.869 → 1.921"], "columns": "atom | place at x = 0, in Å from the defect's middle | move to x = 1, in Å | moments at x = 0 and 1, in μB | Bader charges likewise", "nearest_atoms": ["Ca1 | -1.34 -0.78 0.49 | -0.07 -0.04 0.03 | 0.00 0.04 | 1.46 1.43", "H1 | 1.34 0.78 -0.49 | 0.24 0.14 -0.55 | 0.00 0.24 | 0.35 -0.29", "N1 | 0.50 0.29 -0.18 | -0.10 -0.06 0.08 | 0.00 0.24 | -2.05 -2.18", "Al1 | 1.79 -0.88 0.62 | -0.05 0.06 -0.03 | 0.00 0.02 | 2.48 2.48", "Al2 | 0.13 2.01 0.62 | 0.03 -0.07 -0.03 | 0.00 0.02 | 2.48 2.48", "N2 | 3.27 0.08 -0.02 | 0.03 -0.01 0.04 | 0.00 0.03 | -2.47 -2.47", "Al3 | 0.15 0.09 -2.08 | 0.04 0.02 0.11 | 0.00 0.05 | 2.48 2.48", "N3 | 1.71 2.80 -0.01 | 0.01 0.03 0.04 | 0.00 0.03 | -2.47 -2.47", "N4 | -3.20 0.21 -0.09 | -0.03 0.02 -0.01 | 0.00 0.00 | -2.39 -2.40", "N5 | -1.43 -2.88 -0.10 | 0.00 -0.04 -0.02 | 0.00 0.00 | -2.39 -2.40", "N6 | -1.42 -0.82 2.73 | -0.01 0.00 0.03 | 0.00 0.00 | -2.40 -2.41", "Al4 | 3.26 0.06 -1.93 | -0.07 0.04 0.04 | 0.00 0.06 | 2.48 2.48", "Al5 | 1.68 2.79 -1.93 | 0.00 -0.08 0.04 | 0.00 0.06 | 2.48 2.48", "N7 | -1.44 -0.83 -2.44 | 0.01 0.01 0.01 | 0.00 0.00 | -2.48 -2.48", "N8 | 3.22 1.86 -2.49 | 0.04 0.02 -0.03 | 0.00 0.05 | -2.48 -2.48"]}, "curves_in_HSE06": {"columns": "x | Q in u½Å | the cell's energy in eV above its own minimum, of Ca_Al–H_i(0) | of Ca_Al–H_i(-1). Brackets mark a point that the curve leaves out, as one charge's electrons are changing their state there or before it, and a dash one that wasn't obtained.", "points": ["-0.51 | -0.83 | 2.594 | (3.391)", "-0.38 | -0.63 | 1.414 | (2.214)", "-0.26 | -0.43 | 0.623 | (1.425)", "-0.15 | -0.25 | 0.192 | (0.993)", "0.00 | 0.00 | 0.000 | (0.793)", "0.17 | 0.27 | 0.184 | (0.810)", "0.33 | 0.54 | 0.640 | 0.633", "0.50 | 0.82 | 1.253 | 0.393", "0.67 | 1.09 | 1.942 | 0.184", "0.83 | 1.36 | 2.652 | 0.047", "1.00 | 1.63 | 3.345 | 0.000", "1.29 | 2.11 | 4.452 | 0.135", "1.62 | 2.64 | 5.524 | 0.570", "2.00 | 3.27 | (6.637) | 1.360", "2.44 | 3.99 | (7.974) | 2.611"]}, "host_crystal": {"primitive_cell_Å": ["3.1071 0.0000 0.0000", "-1.5536 2.6908 0.0000", "0.0000 0.0000 4.9789"], "supercell_matrix": [[-4, 0, 0], [1, -2, 2], [2, 5, 0]], "nearest_image_Å": 12.4, "means_over_directions_in_r²SCAN": {"optical_permittivity": 4.24, "static_permittivity": 8.23, "mean_longitudinal_optical_phonon_meV": 113}, "masses_of_one_band_and_valley_in_HSE06": {"electron": {"density_of_states": 0.3, "harmonic_mean": 0.3}, "hole": {"density_of_states": 1.6, "harmonic_mean": 0.64}}}, "notes_on_the_results": {"notes_with_values_in_HSE06_unless_they_name_another_method": ["This Ca_Al–H_i(-1) lies 0.05 eV above the lowest that was found at that charge. The level between the two charges' lowest states is at 5.50 eV from the valence band's edge.", "Ca_Al–H_i(-1) is never the lowest charge (a negative U), by at least 1.34 eV: 0 and -2 are equal at 4.16 eV from the valence band's edge.", "When the lowest Ca_Al–H_i(-1) was given a hole, it relaxed to a state 0.81 eV above the lowest Ca_Al–H_i(0).", "In HSE06, DD-r²SCAN, HISS and r²SCAN an atom moves by over 0.6 Å, so one straight vibration describes the change only roughly.", "In DD-r²SCAN the level stops moving along the line before it reaches the valence band. An excited state, which an extended curve may follow, or other motions could still take it there, so this doesn't show that holes are captured slowly.", "In HISS the curves leave out one or more points at or between the minima, from where the energy or slope breaks from their trend, so barriers beyond that are less sure."]}, "run_times": ["HSE06 relaxation and search for lower electronic states in our DFT code, 4 runs (161 atoms): 16 to 28 s each on one H100.", "HSE06 in our DFT code: both charges' relaxations, the points of both curves, and the searches for lower electronic states (161 atoms): 130 s on one H100.", "HSE06 relaxation of the perfect supercell, and band edges in the primitive cell, in our DFT code (160 atoms): 16 s on one H200.", "HSE06 electron–phonon couplings with the band edges in our DFT code (161 atoms): 55 s on one H100.", "DD-r²SCAN in our DFT code: both charges' relaxations, the points of both curves, and the searches for lower electronic states (161 atoms): 162 s on one H100.", "DD-r²SCAN relaxation of the perfect supercell, and band edges in the primitive cell, in our DFT code (160 atoms): 17 s on one H200.", "HISS in our DFT code: both charges' relaxations, the points of both curves, and the searches for lower electronic states (161 atoms): 222 s on one H100.", "HISS relaxation of the perfect supercell, and band edges in the primitive cell, in our DFT code (160 atoms): 34 s on one H200.", "r²SCAN in our DFT code: both charges' relaxations, the points of both curves, and the searches for lower electronic states (161 atoms): 575 s on 32 vCPUs (AMD EPYC 9755).", "r²SCAN relaxation of the perfect supercell, and band edges in the primitive cell, in our DFT code (160 atoms): 12 s on one H200."]}